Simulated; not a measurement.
{"formula": "CuNiSe3", "space_group": "C2/m", "property": "plasma frequency and Fermi velocity", "method": {"name": "r²SCAN", "program": "The DFT code and BoltzTraP2 26.3.1", "known_error": "In our tests on 28 metals, its plasma frequencies missed the measured ones by 13% in the median and were mostly too high, most of all in the magnets Fe and FeSn, at 1.7 and 2.6 times the measured."}, "notes": ["BoltzTraP2 interpolated the bands from 841 irreducible k-points. The sums over the Fermi surface are at 300 K, without spin–orbit coupling. The plasma frequency is Drude's, unscreened. All electrons are taken to have one mean free path λ, which isn't calculated. Correlations that make electrons heavier are left out."], "structure": {"cell": {"a": 11.403, "b": 3.643, "c": 9.79, "beta": 113.37}, "sites": [["Cu", "4i", 0.1583, 0, 0.4432], ["Ni", "4i", 0.3464, 0, 0.1615], ["Se", "4i", -0.0029, 0, 0.2035], ["Se", "4i", 0.3013, 0, 0.9031], ["Se", "4i", 0.3564, 0, 0.4108]], "relaxed_in": "r²SCAN", "starting_structure": "a calculated one from the Alexandria database"}, "values": {"plasma_frequency_eV": 2.93, "rms_fermi_velocity_1e5_m_per_s": 4.28, "resistivity_times_mean_free_path_1e-16_ohm_m2": 25.8, "lowest_plasma_frequency_eV": 1.96, "highest_plasma_frequency_eV": 3.45, "resistivity_times_mean_free_path_along_best_axis_1e-16_ohm_m2": 18.3, "resistivity_times_mean_free_path_along_worst_axis_1e-16_ohm_m2": 58.5}, "ground_state": {"method": "r²SCAN", "program": "dft", "energy_above_hull_meV_per_atom": 55, "magnetic_order": "none"}, "notes_on_the_results": {"notes": ["The plasma frequency is 3.45 eV along b, 3.15 at 4° from a and 1.96 at 4° from the normal to the ab plane, with a root mean square of 2.93. On their own k-mesh, these sums have 0.33 states per eV and atom at the Fermi level.", "The resistivity times λ is 18.3 × 10⁻¹⁶ Ω m² along b, 22.4 at 3° from a and 58.5 at 3° from the normal to the ab plane, with a harmonic mean of 25.8."]}, "run_times": {"this_property": ["r²SCAN single point with band energies, 5 runs (10 atoms, 288 k-points): from 9 s (bands at 125 k-points) to 41 s (bands at 320 k-points) on 16 vCPUs, summing to 2.0 min.", "BoltzTraP2, band interpolation and Boltzmann transport, 3 runs (10 atoms, 7 bands): from 2 s (125 irreducible k-points) to 4 s (841 irreducible k-points) on 4 vCPUs (Intel Xeon), summing to 9 s.", "Together these used 32 vCPU-minutes."]}}